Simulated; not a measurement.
{"formula": "ScPd", "space_group": "Pnma", "property": "plasma frequency and Fermi velocity", "method": {"name": "r²SCAN", "program": "The DFT code and BoltzTraP2 26.3.1", "known_error": "In our tests on 28 metals, its plasma frequencies missed the measured ones by 13% in the median and were mostly too high, most of all in the magnets Fe and FeSn, at 1.7 and 2.6 times the measured."}, "notes": ["BoltzTraP2 interpolated the bands from 240 irreducible k-points. The sums over the Fermi surface are at 300 K, without spin–orbit coupling. The plasma frequency is Drude's, unscreened. All electrons are taken to have one mean free path λ, which isn't calculated. Correlations that make electrons heavier are left out."], "values": {"plasma_frequency_eV": 3.45, "rms_fermi_velocity_1e5_m_per_s": 3.84, "resistivity_times_mean_free_path_1e-16_ohm_m2": 17.1, "lowest_plasma_frequency_eV": 2.83, "highest_plasma_frequency_eV": 4.01, "resistivity_times_mean_free_path_along_best_axis_1e-16_ohm_m2": 12.7, "resistivity_times_mean_free_path_along_worst_axis_1e-16_ohm_m2": 25.7}, "structure": {"cell": {"a": 6.264, "b": 4.525, "c": 5.219}, "sites": [["Sc", "4c", 0.1819, 0.25, 0.1482], ["Pd", "4c", 0.0414, 0.25, 0.6617]], "relaxed_in": "r²SCAN", "starting_structure": "a calculated one from the Alexandria database"}, "ground_state": {"method": "r²SCAN", "program": "dft", "energy_above_hull_meV_per_atom": 22, "magnetic_order": "none"}, "notes_on_the_results": {"notes": ["The plasma frequency is 4.01 eV along b, 3.40 along a and 2.83 along c, with a root mean square of 3.45. On their own k-mesh, these sums have 0.57 states per eV and atom at the Fermi level.", "The resistivity times λ is 12.7 × 10⁻¹⁶ Ω m² along b, 17.3 along a and 25.7 along c, with a harmonic mean of 17.1.", "The remaining notes are on the crystal's structure and ground state.", "The crystal lies 22 meV per atom above another structure of this formula, a measured one (COD 1523179) in space group Pm-3m."]}, "run_times": {"this_property": ["r²SCAN single point with band energies (8 atoms, 300 k-points, bands at 100 k-points): 10 s on 4 vCPUs (AMD EPYC).", "r²SCAN single point with band energies, 2 runs (8 atoms, 300 k-points): 8 s (bands at 240 k-points) and 9 s (bands at 320 k-points) on 16 vCPUs (AMD EPYC).", "BoltzTraP2, band interpolation and Boltzmann transport, 2 runs (8 atoms): 4 s (4 bands, 100 irreducible k-points) and 4 s (6 bands, 240 irreducible k-points) on 4 vCPUs (AMD EPYC).", "Together these used 5.7 vCPU-minutes."]}}